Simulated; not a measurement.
{"material": "amorphous SiO₂/largely crystalline HfO₂ with an oxide layer of 50% Dy and 50% Mg", "family": "dipole layers between amorphous silica and largely crystalline hafnia", "design": {"dopant": "Mg", "codopant": "Dy", "share": 50}, "added_cations_1e14_per_cm2": {"Dy": 3.63, "Mg": 3.63}, "method": "Learned potentials made this structure. NEP89 quenched the two films, and PET-MAD relaxed them, and then, with every mass set to 25 u, melted the middle of the stack at 5000 K, held it at 3200 K for 4.5 ps, cooled it to 1400 K in 9 ps and then to 100 K, and relaxed it. r²SCAN in our DFT code at 500 eV (PAW, Γ point, dipole correction) then relaxed it for up to 12 steps, towards 0.12 eV/Å. Atoms tagged 0 stayed where the potentials put them, and those tagged 2 moved as one body. The undoped stacks' and crystalline oxides' values were calculated beforehand in our DFT code, with the same PAW files. A threshold shift is the vacuum step of a blank, which is the same stack with a layer of HfO₂, less this stack's. The learned potential is poor for open 4f shells, so it melted Y in place of Dy, and only the DFT relaxation tells the two apart. There Dy is trivalent, with its 4f electrons held in the core, so their levels are left out of the gap.", "check_against_measurements": "This method missed its check: for six elements, differences between mean shifts were 0.32 V off, where 0.25 was allowed and predicting no change gives 0.44. That supports a large change's direction, and not its size. The other quantities are unchecked. Measured with Dy alone, in other stacks: about −0.25 V from a 1 nm cap, of which an unknown share reached the interface (Van Elshocht et al., Journal of Vacuum Science and Technology B 27, 209, 2009).", "limits": "There is no silicon channel, gate metal or fixed charge, and the layer was put at the interface by hand. The potentials have no explicit long-range electrostatics. PET-MAD's energies favour large dipoles more than r²SCAN's do, so it probably exaggerates differences between layers. The slab's free faces can set its gap. The melt's height is fixed by an assumed volume for each oxide, which the added thickness mostly repeats.", "note": "This is one small glass. Its step scatters from glass to glass by 0.6 to 1.2 V, depending on the layer, so only the mean of many is a prediction. A state's shares are as our DFT code divides it among the atoms, and another division would give other shares.", "caution": "Some of these results are doubtful; see the notes after them.", "zero_of_the_shifts": "The blank only adds HfO₂ to HfO₂, which should shift nothing, yet its vacuum step lies 0.26 ± 0.05 V from that of the stack with no layer, for an unknown cause. So the zero of these shifts is unsure by about that much, and those from the blank were mostly more negative than the measured ones.", "threshold_shift_of_all_cells_V": {"mean": -0.388, "standard_error": 0.078, "cells": 128, "mean_from_the_stack_with_no_layer": -0.124}, "r2SCAN": {"vacuum_step_hafnia_less_silica_eV": -1.561, "slab_gap_eV": 3.539, "highest_filled_state_shares": {"O": 0.95, "Si": 0.04, "Hf": 0.0, "Dy": 0.0, "Mg": 0.01}, "lowest_empty_state_shares": {"O": 0.39, "Si": 0.0, "Hf": 0.61, "Dy": 0.0, "Mg": 0.0}, "threshold_shift_V": 0.037, "largest_force_left_eV_per_angstrom": 1.39, "dopants": {"Dy": {"effective_coordination_number": 5.65, "oxygen_bond_angstrom": 2.304, "share_of_its_oxygens_on_Si": 0.57, "share_of_its_oxygens_on_Hf": 0.48}, "Mg": {"effective_coordination_number": 4.0, "oxygen_bond_angstrom": 2.023, "share_of_its_oxygens_on_Si": 0.72, "share_of_its_oxygens_on_Hf": 0.33}}, "Si_O_Si_bridges": 40, "oxygens_on_one_Si": 16, "O_O_bonds": 0}, "structure_from_the_learned_potentials": {"cell_angstrom": [10.5, 10.5, 29.0], "elements": "O Si Si O O O Si O O O O Si O Si Si O Si Si O O O Si Si O O O O O O O O O Si O O O Si Si O O O Si O O O O Si O Si O Si O O O O Si O O Si Si O O Si Si O O Si O Si O O O Hf O O Hf O O Hf O O O Hf Hf Hf O O Hf O O Hf O O Hf O O O Hf O O O O O O Hf Hf O O O O O O O O O O O Hf Hf O O O O O O Hf Hf O O Hf O O Hf Hf Hf O O O O Hf O Hf Hf Hf O O O Dy Dy O O Mg Mg O Mg O O Dy O O Mg Dy", "tags": "110111100111101011111011101101111001010000000011000001100111110010010000122122112221122122111222111111122111211212221221112122122211222221111221111111111111111111", "positions_angstrom": [[1.626, 2.574, 9.627], [2.685, 6.702, 11.238], [0.545, 3.571, 8.987], [4.468, 9.591, 12.986], [10.128, 4.156, 10.194], [5.932, 3.412, 15.879], [4.756, 4.302, 15.146], [4.433, 6.752, 5.4], [5.133, 9.379, 5.896], [10.278, 8.335, 10.026], [4.867, 5.457, 9.632], [8.642, 4.774, 10.479], [9.452, 8.73, 12.368], [8.955, 9.348, 7.037], [2.31, 5.606, 16.097], [5.259, 4.156, 5.456], [10.471, 7.83, 11.565], [9.57, 5.218, 13.104], [10.218, 6.352, 12.158], [5.715, 5.24, 14.216], [8.395, 4.658, 12.068], [8.358, 6.497, 8.29], [5.212, 8.566, 11.924], [7.234, 10.198, 12.362], [3.641, 3.472, 14.248], [4.256, 7.725, 7.838], [7.281, 4.106, 9.902], [8.735, 6.287, 9.853], [6.817, 6.023, 8.214], [6.493, 7.75, 12.387], [8.579, 5.536, 14.321], [0.181, 4.063, 13.391], [5.174, 0.233, 9.694], [9.848, 2.943, 8.013], [9.446, 10.3, 8.251], [1.205, 4.433, 16.147], [4.066, 5.213, 5.834], [2.142, 1.252, 10.418], [5.896, 3.523, 7.867], [5.955, 1.586, 5.941], [10.474, 4.151, 5.724], [6.244, 3.152, 6.321], [1.408, 8.662, 8.074], [2.59, 8.597, 5.833], [10.284, 9.016, 6.111], [8.441, 7.936, 7.611], [6.912, 1.238, 11.952], [1.108, 0.091, 9.912], [6.064, 0.06, 6.555], [7.864, 3.404, 6.134], [1.165, 8.214, 6.541], [2.559, 4.74, 5.387], [1.379, 4.453, 7.89], [6.313, 1.156, 10.422], [3.68, 0.877, 10.02], [1.242, 4.994, 6.338], [0.971, 6.608, 6.37], [2.658, 6.724, 9.607], [8.306, 9.397, 13.286], [0.312, 9.507, 9.041], [5.235, 9.262, 10.41], [8.276, 2.066, 12.297], [9.262, 3.897, 6.798], [3.867, 6.323, 8.627], [3.991, 7.401, 11.915], [5.434, 0.229, 8.054], [4.122, 8.143, 6.239], [1.607, 7.904, 11.816], [6.134, 4.733, 8.928], [9.126, 5.378, 7.44], [7.634, 10.082, 6.398], [3.843, 5.244, 7.433], [3.933, 7.914, 17.953], [5.581, 7.791, 21.797], [5.58, 0.015, 21.603], [8.695, 0.178, 15.867], [9.08, 7.791, 21.795], [7.332, 5.305, 23.558], [10.474, 2.902, 16.606], [6.97, 4.042, 19.077], [9.083, 0.014, 21.604], [0.33, 2.864, 23.608], [9.08, 4.012, 23.185], [8.996, 5.206, 19.202], [9.223, 0.453, 19.394], [3.83, 5.306, 23.558], [9.079, 2.54, 21.795], [1.835, 0.018, 16.101], [3.83, 8.114, 23.61], [7.33, 2.863, 23.613], [0.262, 8.082, 17.922], [0.392, 1.347, 19.987], [7.452, 9.76, 17.263], [9.082, 9.261, 23.187], [0.331, 8.113, 23.61], [0.331, 0.056, 23.56], [9.575, 9.061, 19.124], [2.084, 2.353, 19.316], [2.074, 9.757, 14.377], [3.793, 0.698, 15.768], [5.778, 1.383, 17.789], [7.384, 6.452, 19.916], [3.843, 5.084, 16.287], [0.33, 5.306, 23.558], [2.081, 4.011, 23.184], [5.509, 0.492, 19.509], [3.556, 4.043, 19.298], [5.498, 6.478, 17.994], [7.33, 0.054, 23.56], [2.193, 9.055, 17.793], [5.228, 9.147, 18.913], [9.082, 5.265, 21.6], [3.774, 1.339, 19.956], [2.081, 0.014, 21.603], [5.581, 5.265, 21.602], [5.581, 2.54, 21.798], [4.801, 8.566, 16.35], [5.581, 4.012, 23.185], [7.33, 6.676, 22.084], [8.956, 2.481, 15.259], [7.392, 1.093, 19.972], [0.32, 6.527, 19.822], [2.081, 2.54, 21.795], [6.889, 0.786, 15.178], [3.831, 2.864, 23.611], [3.83, 1.425, 22.086], [5.584, 10.482, 16.337], [7.331, 8.113, 23.612], [2.08, 5.265, 21.602], [2.081, 9.261, 23.186], [0.814, 3.948, 19.201], [3.739, 6.666, 19.888], [0.33, 6.675, 22.084], [5.582, 9.262, 23.187], [0.329, 1.425, 22.085], [2.08, 7.792, 21.794], [3.83, 0.055, 23.561], [0.804, 1.528, 15.201], [1.61, 1.765, 17.553], [2.055, 5.49, 19.493], [10.418, 9.397, 16.485], [7.33, 1.426, 22.086], [3.83, 6.676, 22.084], [5.418, 5.136, 19.464], [9.279, 1.282, 17.563], [2.41, 5.276, 11.791], [2.233, 6.424, 14.708], [10.354, 1.821, 13.212], [7.257, 7.82, 18.143], [7.828, 8.62, 14.619], [9.301, 0.057, 13.947], [7.139, 2.954, 17.41], [2.132, 4.63, 13.512], [9.168, 6.714, 17.808], [6.995, 6.786, 13.973], [1.962, 1.461, 12.033], [2.092, 6.483, 17.548], [7.266, 3.391, 14.025], [9.052, 3.945, 17.669], [5.769, 1.957, 12.879], [2.85, 8.211, 13.582], [3.748, 1.132, 13.538]]}, "structure_after_r2SCAN": {"cell_angstrom": [10.5, 10.5, 29.0], "elements": "O Si Si O O O Si O O O O Si O Si Si O Si Si O O O Si Si O O O O O O O O O Si O O O Si Si O O O Si O O O O Si O Si O Si O O O O Si O O Si Si O O Si Si O O Si O Si O O O Hf O O Hf O O Hf O O O Hf Hf Hf O O Hf O O Hf O O Hf O O O Hf O O O O O O Hf Hf O O O O O O O O O O O Hf Hf O O O O O O Hf Hf O O Hf O O Hf Hf Hf O O O O Hf O Hf Hf Hf O O O Dy Dy O O Mg Mg O Mg O O Dy O O Mg Dy", "tags": "110111100111101011111011101101111001010000000011000001100111110010010000122122112221122122111222111111122111211212221221112122122211222221111221111111111111111111", "positions_angstrom": [[1.692, 2.621, 9.524], [2.737, 6.947, 11.273], [0.545, 3.571, 8.987], [4.526, 9.959, 12.772], [10.146, 4.113, 10.244], [5.942, 3.866, 15.652], [4.816, 4.763, 14.877], [4.433, 6.752, 5.4], [5.133, 9.379, 5.896], [10.229, 8.516, 10.063], [4.86, 5.436, 9.63], [8.667, 4.807, 10.473], [9.627, 9.022, 12.507], [8.955, 9.348, 7.037], [2.56, 6.49, 15.906], [5.259, 4.156, 5.456], [10.536, 8.098, 11.586], [9.596, 5.525, 13.082], [10.283, 6.604, 12.108], [5.824, 5.565, 13.886], [8.422, 4.914, 12.07], [8.358, 6.497, 8.29], [5.263, 8.824, 11.83], [7.379, 10.507, 12.369], [3.696, 3.876, 14.05], [4.256, 7.725, 7.838], [7.297, 4.148, 9.923], [8.806, 6.3, 9.83], [6.817, 6.023, 8.214], [6.582, 8.072, 12.238], [8.658, 5.948, 14.295], [0.159, 4.33, 13.399], [5.286, 0.376, 9.657], [9.848, 2.943, 8.013], [9.446, 10.3, 8.251], [1.403, 5.324, 15.731], [4.066, 5.213, 5.834], [2.258, 1.33, 10.296], [5.896, 3.523, 7.867], [5.955, 1.586, 5.941], [10.474, 4.151, 5.724], [6.244, 3.152, 6.321], [1.408, 8.662, 8.074], [2.59, 8.597, 5.833], [10.284, 9.016, 6.111], [8.441, 7.936, 7.611], [7.079, 1.496, 11.78], [1.256, 0.15, 9.79], [6.064, 0.06, 6.555], [7.864, 3.404, 6.134], [1.165, 8.214, 6.541], [2.559, 4.74, 5.387], [1.379, 4.453, 7.89], [6.491, 1.283, 10.267], [3.828, 1.079, 10.003], [1.242, 4.994, 6.338], [0.971, 6.608, 6.37], [2.703, 6.787, 9.641], [8.467, 9.788, 13.333], [0.34, 9.572, 9.0], [5.335, 9.424, 10.316], [8.465, 2.322, 12.08], [9.262, 3.897, 6.798], [3.867, 6.323, 8.627], [4.057, 7.685, 11.848], [5.434, 0.229, 8.054], [4.122, 8.143, 6.239], [1.67, 8.224, 11.756], [6.134, 4.733, 8.928], [9.126, 5.378, 7.44], [7.634, 10.082, 6.398], [3.843, 5.244, 7.433], [4.244, 8.909, 17.708], [5.89, 8.976, 21.59], [5.889, 1.199, 21.396], [9.002, 1.22, 15.842], [9.39, 8.975, 21.588], [7.642, 6.489, 23.351], [10.66, 3.871, 16.432], [7.27, 5.132, 18.815], [9.392, 1.198, 21.397], [0.639, 4.048, 23.401], [9.39, 5.196, 22.978], [9.249, 6.342, 18.98], [9.582, 1.412, 19.29], [4.139, 6.49, 23.352], [9.388, 3.724, 21.588], [1.97, 0.907, 15.968], [4.139, 9.298, 23.403], [7.639, 4.048, 23.407], [0.58, 9.004, 17.784], [0.691, 2.494, 19.786], [7.806, 10.679, 17.177], [9.391, 10.445, 22.98], [0.64, 9.297, 23.403], [0.641, 1.24, 23.354], [10.251, 10.14, 19.062], [2.404, 3.349, 19.05], [2.255, 10.612, 14.237], [3.99, 1.44, 15.556], [6.209, 2.379, 17.639], [7.598, 7.579, 19.609], [3.99, 5.666, 15.958], [0.639, 6.49, 23.352], [2.39, 5.195, 22.978], [5.819, 1.548, 19.331], [3.942, 5.134, 19.154], [5.714, 7.38, 17.604], [7.64, 1.238, 23.354], [2.466, 9.928, 17.418], [5.225, 10.38, 18.55], [9.392, 6.449, 21.394], [4.126, 2.492, 19.749], [2.391, 1.198, 21.397], [5.89, 6.45, 21.395], [5.89, 3.724, 21.591], [5.301, 9.469, 16.128], [5.89, 5.196, 22.978], [7.639, 7.86, 21.878], [8.821, 3.249, 15.437], [7.725, 2.146, 19.793], [0.638, 7.58, 19.584], [2.39, 3.724, 21.589], [7.117, 1.427, 14.906], [4.14, 4.048, 23.404], [4.14, 2.609, 21.88], [5.813, 11.461, 16.256], [7.64, 9.297, 23.405], [2.389, 6.449, 21.395], [2.39, 10.445, 22.979], [1.252, 4.987, 18.829], [4.072, 7.806, 19.654], [0.639, 7.86, 21.877], [5.891, 10.446, 22.98], [0.638, 2.609, 21.878], [2.389, 8.976, 21.587], [4.14, 1.239, 23.355], [0.611, 2.192, 15.091], [1.971, 2.749, 17.26], [2.427, 6.508, 19.297], [10.62, 10.308, 16.345], [7.639, 2.61, 21.88], [4.139, 7.86, 21.877], [5.776, 6.256, 19.244], [9.749, 2.236, 17.513], [2.375, 5.588, 11.947], [2.465, 7.43, 14.633], [10.56, 2.103, 12.951], [7.529, 8.511, 16.814], [7.886, 8.888, 14.54], [9.422, 0.478, 13.955], [7.449, 3.957, 17.167], [2.052, 5.025, 13.679], [9.487, 7.72, 17.524], [7.068, 7.014, 13.672], [2.045, 1.643, 11.871], [2.442, 7.331, 17.348], [7.279, 3.66, 13.855], [9.397, 4.967, 17.524], [5.916, 2.297, 12.606], [2.857, 8.91, 13.417], [3.898, 1.555, 13.294]]}, "notes_on_the_results": {"known_limit": "Where our DFT code holds a lanthanide's 4f shell in the core, it uses pslibrary's PAW files with an added f projector. That projector was set by agreement with VASP, so a repeat in VASP isn't wholly independent. "}, "run_times": ["melt and quench of 2 cells with the learned potential PET-MAD, 64 runs (162 atoms): 2,444 to 7,464 s each on 4 vCPUs (AMD EPYC, Intel Xeon).", "r²SCAN relaxation in our DFT code, 128 runs (162 atoms): 111 to 1,557 s each on 16 vCPUs (AMD EPYC, Intel Xeon).", "HSE06 single point in our DFT code, 4 runs (162 atoms): 434 to 1,188 s each on 16 vCPUs (AMD EPYC, Intel Xeon)."]}